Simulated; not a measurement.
{"formula": "Nd2CuO4", "space_group": "I4/mmm", "property": "the optical frequencies, with the atoms that move in each", "method": {"name": "lattice dynamics at Γ, starting from the crystal as relaxed in vdW-DF3-opt2", "program": "VASP 6.6.1", "run_in": "vdW-DF3-opt2", "as_run": ["VASP calculated the vibrations at Γ from displacements in vdW-DF3-opt2, for the relaxed crystal, in its magnetic order."], "in_general": "The harmonic frequencies at the zone centre of the primitive cell are calculated in the ground state's own method and magnetic order, for a metal or an insulator. They leave out the longitudinal shift, anharmonicity and the rest of the zone, so they can't show that a crystal is stable. Against 15 or more crystals' measurements, r²SCAN's and HSE06's highest frequency was typically 2 or 3% off, more if soft. Our DFT code gives the force constants, or VASP the forces on displaced atoms, from which our own scripts take them. The scripts impose the crystal's symmetry and the acoustic sum rule, and find the modes.", "caveats": ["The ground state's runs didn't search the filling of the open d or f shell, so a state of lower energy, perhaps with a gap, may have been missed.", "Our PAW files hold the 4f electrons of Nd in the core, as those of a trivalent ion, so its 4f moments and levels are left out unless a method treats that shell by name."]}, "notes": ["VASP calculated the vibrations at Γ from displacements in vdW-DF3-opt2, for the relaxed crystal, in its magnetic order."], "values": {"lowest_optical_vibration_at_Γ_in_cm⁻¹": 121, "highest_vibration_at_Γ_without_the_longitudinal_shift_in_cm⁻¹": 507}, "structure": {"cell": {"a": 3.949, "c": 12.217}, "sites": [["Nd", "4e", 0, 0, 0.351], ["Cu", "2a", 0, 0, 0], ["O", "4c", 0, 0.5, 0], ["O", "4d", 0, 0.5, 0.25]], "relaxed_in": "vdW-DF3-opt2", "starting_structure": "a measured one from the Crystallography Open Database"}, "notes_on_the_results": {"notes": ["Optical vibrations at Γ in cm⁻¹, each with the element that has the largest share of its kinetic energy: 121 (×2, 53% Cu), 122 (81% Cu), 122 (×2, 99% Nd), 226 (100% Nd), 254 (87% O), 259 (100% O), 268 (×2, 82% O), 347 (100% O), 361 (×2, 90% O), 485 (×2, 88% O), 497 (97% O), 507 (×2, 99% O).", "Each element's frequency in cm⁻¹, if one of its atoms moved in every primitive cell, all in step, with the other atoms held, as a root mean square over sites and directions: Nd 147, Cu 197 and O 384. That leaves out the forces between an atom and its own copies, the nearest 3.9 Å away, so an atom that moved alone could be far faster. The root mean square of all the frequencies at Γ, with the three acoustic ones as zero, is 310 cm⁻¹."]}, "run_times": {"this_calculation": ["VASP, vdW-DF3-opt2 forces in one displaced cell for Γ phonons, 9 runs (7 atoms, 972 k-points, spin-polarised): 2.5 to 5.4 min each on 16 vCPUs, summing to 34 min."]}}